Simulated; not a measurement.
{"material": "amorphous Al₅₈La₄₂ oxynitride with 47% N", "nominal_atomic_percent": {"Al": 26.19, "La": 18.97, "N": 25.78, "O": 29.07}, "how_its_cells_were_made": "The learned potential PET-MAD-S 1.6 cooled 6 melts of about 103 atoms (starting temperature 3700 to 3800 K) at 81 to 83 K/ps, with its pressure corrected to DFT's, to 45% of their starting temperature, and then to 300 K in a few ps. VASP, in r²SCAN+rVV10 without spin, then relaxed each glass's atoms and volume at 0 K. Springs kept the hot anions from pairing. So fast a quench leaves more disorder than a real glass has, and the composition may really crystallise or unmix.", "cell": "Number 4 of 6. One cell's values scatter about the glass's.", "atoms_in_the_cell": {"Al": 27, "La": 19, "N": 26, "O": 30}, "structure": {"method": "A learned potential's quench, last relaxed in r²SCAN+rVV10 by our DFT code.", "cubic_cell_side_angstrom": 11.255, "positions_angstrom": {"Al": [[7.28, 2.79, 4.68], [0.15, 1.8, 8.32], [4.05, 1.7, 3.49], [8.08, 1.84, 1.77], [5.25, 1.91, 0.66], [1.21, 9.08, 6.99], [2.28, 4.09, 3.91], [2.46, 2.7, 1.31], [8.28, 0.84, 7.02], [4.63, 3.32, 6.04], [2.45, 1.3, 6.4], [8.98, 4.05, 9.31], [0.77, 8.04, 10.48], [5.96, 10.84, 2.93], [1.95, 4.41, 6.86], [7.98, 4.3, 0.79], [5.85, 7.76, 3.19], [8.17, 5.84, 3.97], [1.07, 1.35, 3.57], [8.08, 10.49, 0.83], [8.94, 0.43, 3.95], [5.63, 8.22, 0.55], [10.53, 10.79, 5.84], [5.43, 0.78, 5.88], [7.32, 4.23, 6.69], [1.87, 10.67, 8.73], [7.63, 1.39, 10.06]], "La": [[11.24, 9.78, 2.31], [3.45, 7.77, 9.23], [5.47, 4.53, 2.8], [10.24, 6.98, 7.85], [0.47, 7.11, 4.68], [10.38, 3.4, 5.87], [2.74, 7.31, 1.75], [7.27, 9.19, 5.91], [6.85, 6.46, 8.9], [10.78, 4.84, 2.29], [1.66, 4.31, 9.94], [8.83, 7.39, 0.69], [9.95, 10.13, 9.49], [5.95, 10.24, 9.16], [10.9, 1.78, 0.16], [3.08, 10.99, 0.4], [3.22, 9.84, 4.82], [4.97, 2.75, 9.01], [4.31, 6.42, 6.15]], "N": [[10.85, 0.3, 4.1], [8.67, 10.92, 5.58], [7.07, 4.66, 4.79], [5.62, 4.51, 7.29], [1.34, 2.67, 7.16], [5.5, 2.3, 4.64], [0.67, 0.5, 9.58], [1.87, 10.81, 6.87], [7.15, 9.13, 11.14], [3.59, 2.64, 11.08], [8.04, 2.56, 6.35], [8.66, 0.89, 0.19], [10.65, 3.26, 9.29], [10.83, 8.91, 6.17], [4.2, 1.73, 6.97], [8.44, 5.33, 10.59], [4.74, 0.72, 2.05], [7.78, 11.2, 2.54], [3.43, 3.32, 2.73], [6.64, 3.06, 1.3], [1.44, 1.09, 1.73], [1.09, 8.85, 8.83], [5.86, 0.96, 10.39], [2.64, 1.04, 4.53], [3.19, 4.37, 5.48], [5.45, 10.56, 4.72]], "O": [[3.96, 8.77, 0.33], [1.07, 3.78, 0.86], [7.38, 7.46, 4.05], [2.77, 5.34, 8.18], [1.31, 9.11, 0.51], [5.33, 7.04, 10.37], [8.31, 8.17, 7.96], [10.31, 0.9, 7.15], [4.41, 7.43, 4.09], [0.68, 3.17, 3.91], [0.46, 5.37, 6.52], [5.75, 9.2, 2.25], [3.5, 10.32, 9.34], [2.38, 7.94, 6.28], [8.17, 5.47, 2.2], [1.82, 8.71, 3.31], [1.8, 6.61, 10.76], [9.84, 5.52, 4.48], [10.67, 7.33, 2.31], [8.66, 5.01, 7.68], [9.33, 3.22, 1.31], [6.51, 0.11, 7.11], [1.7, 5.64, 3.24], [5.56, 6.76, 1.74], [8.27, 0.28, 8.78], [8.53, 2.18, 3.59], [9.71, 9.71, 0.63], [10.36, 7.63, 10.15], [5.33, 8.02, 7.65], [7.56, 2.98, 9.34]]}}, "density": {"method": "The volume that VASP's r²SCAN+rVV10 gave after the learned potential's quench.", "known_error": "It was 4% from the measured density (root mean square) in 45 oxide glasses and dense films.", "g_per_cm3": 4.91}, "thermal_conductivity": {"method": "Calculated by the harmonic theory of Allen and Feldman, in r²SCAN+rVV10 without spin, by our plane-wave PAW DFT code. That relaxed the cell's atoms again at its volume, to 0.003 eV/Å, and found its force constants by perturbation theory, at 500 eV and Γ. They were interpolated to 4×4×4 wavevectors, with the long-ranged forces of the Born charges. A mode's diffusivity sums its couplings to the others by the heat flux, and we gave that sum's delta function a Gaussian's standard deviation of 1.2 meV, which is four spacings of the lower half of the modes. The modes have Bose–Einstein statistics, and the structure is frozen at every temperature. Anharmonicity, the long free paths of sound waves, any electrons' heat and a film's interfaces are left out.", "known_error": "It usually reads low, and it failed its check on films. For about 55 bulk oxide glasses at room temperature, it gave a median 0.8 of the measured value, and 0.65 to 1.1 for eight in ten. About a quarter of those were measured as diffusivities, which we multiplied by our own heat capacities. For 19 oxide and nitride films the median was 0.8 too, but that range was 0.5 to 1.6, and it predicted the changes between one laboratory's films no better than assuming none. In–Zn and In–Ga–Zn oxides read 0.45 to 0.75, and no oxide of Hf or Zr could be checked. Other temperatures are nearly unchecked, and the cold values can be much lower still, as Si₃N₄'s was at 100 K.", "at_300_k_w_per_m_k": 0.821, "along_x_y_and_z_at_300_k_w_per_m_k": [0.868, 0.722, 0.873], "by_temperature_w_per_m_k": {"100 K": 0.364, "150 K": 0.535, "200 K": 0.663, "250 K": 0.755, "300 K": 0.821, "400 K": 0.904, "500 K": 0.95, "600 K": 0.978}}, "dielectric_response": {"method": "Perturbation theory in r²SCAN+rVV10 by our DFT code, on a shifted 2×2×2 mesh, with the ions' part from the harmonic modes at Γ. One soft mode can dominate that part in a cell.", "known_error": "These weren't themselves checked against measurements. In 356 oxide cells both constants were a median 2% above those of a method in VASP, whose static constant erred by about 25% against measured oxides. That one was 1.6 to 1.8 times too high for five of nine films with much La or Zr, and only 0.4 to 0.6 of the four highest measured constants, those of Nb₂O₅, SrTa₂O₆, LaLuO₃ and a bismuth borate.", "electronic_dielectric_constant": 4.54, "static_dielectric_constant": 18.5, "mean_born_charges_e": {"Al": 2.56, "La": 4.03, "N": -2.76, "O": -2.46}}, "run_times": ["r²SCAN+rVV10 relaxation, perturbation theory with a field and Allen–Feldman sums in our DFT code (102 atoms): 456 s on 16 vCPUs (AMD EPYC)."]}